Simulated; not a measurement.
{"formula": "Sb2O5", "space_group": "C2/c", "property": "relaxed structure and ground state", "method": {"name": "revPBE+D3", "program": "dft", "in_general": "The crystal is relaxed with density functional theory in a plane-wave PAW code, using revPBE+D3, with spin. That is revPBE, a GGA functional, with the D3(BJ) correction for dispersion forces. DFT starts from a learned potential's guess (PET-MAD or PET-OMat) where that lies near the starting structure, and from the starting structure too where the guess goes far. A few collinear magnetic orders are tried wherever a moment survives, and the relaxation keeps the starting symmetry unless such an order lowers it. All this is at 0 K, for perfectly ordered crystals, without zero-point energy, spin–orbit coupling or a Hubbard U.", "caveats": ["This is the usual monoclinic Sb₂O₅. An early report has it as cubic."]}, "structure": {"cell": {"a": 12.772, "b": 4.843, "c": 5.471, "beta": 103.77}, "sites": [["Sb", "8f", 0.1375, 0.2394, 0.2795], ["O", "4e", 0, 0.4253, 0.25], ["O", "8f", 0.1002, 0.0905, 0.9441], ["O", "8f", 0.2025, 0.4188, 0.6251]], "relaxed_in": "revPBE+D3", "starting_structure": "a measured one from the Crystallography Open Database", "before_relaxation": {"space_group": "C2/c", "cell": {"a": 12.646, "b": 4.782, "c": 5.425, "beta": 103.91}, "sites": [["Sb", "8f", 0.1378, 0.2409, 0.2798], ["O", "4e", 0, 0.4194, 0.25], ["O", "8f", 0.1029, 0.0853, 0.949], ["O", "8f", 0.2029, 0.4201, 0.6248]]}}, "values": {"volume_Å3_per_atom": 11.74, "density_g_per_cm3": 6.54, "formation_energy_eV_per_atom": -1.208, "band_gap_eV": 0.71, "least_direct_gap_eV": 0.78, "magnetic_order": "none"}, "measured": ["Measured at an unlisted temperature: a = 12.646 Å, b = 4.782 Å, c = 5.425 Å and β = 103.91° (Jansen, Acta Crystallographica B, 1979; COD 9011205). The relaxed volume is 3.2% larger. In the measured cell, the relaxed fractional coordinates put every atom within 0.05 Å of its measured place."], "notes_on_the_results": {"notes": ["Relaxed Sb₂O₅: space group C2/c, 14 atoms in the primitive cell, 11.74 Å³ per atom, 6.54 g/cm³", "Neighbours: Sb has 6 O at 1.92 to 2.13 Å [SbO₆ octahedron, uneven bonds, angles 77 to 96°]. O1 has 2 Sb at 1.95 Å (125° apart). O2 has 2 Sb at 1.92 and 1.95 Å (136° apart). O3 has 3 Sb (1 at 2.07, 1 at 2.12 and 1 at 2.13 Å). The shortest Sb–Sb distance is 3.28 Å.", "Formation energy: −1.208 eV per atom, from rhombohedral Sb (space group R-3m) and O₂ molecules.", "Magnetism: no moments survive from a start with parallel spins.", "Band gap (revPBE+D3): 0.71 eV, indirect, from a point near k = (0.29, 0, −0.15) to Γ. At their nearest, the two edges' k-points lie 0.20 Å⁻¹ apart. The least direct gap is 0.78 eV, at Γ. Here k is in the reciprocal axes of the conventional cell."]}, "run_times": {"this_calculation": ["revPBE+D3 single point, 2 runs (14 atoms): 7 s (60 k-points, spin-polarised) and 9 s (240 k-points) on 4 vCPUs (AMD EPYC).", "revPBE+D3 relaxation (14 atoms, 120 k-points, 6 steps): 7 s on 16 vCPUs (Intel Xeon).", "revPBE+D3 single point with band energies (14 atoms, 162 k-points, bands at 217 k-points): 9 s on 16 vCPUs (Intel Xeon).", "revPBE+D3 single point with band energies (14 atoms, 162 k-points, bands at 16 k-points): 7 s on 4 vCPUs (AMD EPYC).", "s-dftd3, D3 dispersion energies at several volumes (14 atoms): 2 s on 4 vCPUs (AMD EPYC).", "Together these used 5.9 vCPU-minutes."]}}